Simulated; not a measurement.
{"formula": "NaNiGaF6", "space_group": "P4_2nm", "property": "magnetic ground state among collinear orders", "method": {"name": "r²SCAN+U (U = 2.4 eV on Ni)", "program": "dft", "known_error": "On oxides and halides with a U in our tests, it told rightly whether a magnet has a net moment or is an antiferromagnet in 158 of 184, missed measured ordered moments by 0.3 μB on average, and gave an order to 10 of 11 that really have none. Its competing phases and elements may have used any of our builds. Put on one zero, their energies agreed within 0.13 meV per atom in nine of ten, but about one magnetic run in fifty ended in another state."}, "notes": ["The moments are spins alone, and a site's is that within a sphere whose radius is about 0.4 of its atom's shortest bond.", "In our tests on five chlorides and bromides, the gap in r²SCAN with a U was up to 1.5 eV too narrow. We have tested no fluoride, whose gap may be several eV too narrow."], "caution": "Some of these results are doubtful; see the notes after them.", "values": {"magnetic_order": "antiferromagnetic", "kind_of_order_is_decided_in_this_method": true, "net_moment_μB_per_formula_unit": 0.0, "site_moments_μB": {"Ni": [1.77, -1.77]}, "list_of_orders": [{"order": "the ground state's order (spins opposed in half of the Ni–Ni pairs at 4.76 Å and half at 5.73 Å)", "energy_meV_per_magnetic_atom": -0.6}, {"order": "spins opposed in all of the Ni–Ni pairs at 4.76 Å and half at 5.73 Å", "energy_meV_per_magnetic_atom": -0.2}, {"order": "parallel spins", "energy_meV_per_magnetic_atom": 0}, {"order": "spins opposed in none of the Ni–Ni pairs at 4.76 Å and half at 5.73 Å", "energy_meV_per_magnetic_atom": 0.1}]}, "structure": {"cell": {"a": 4.758, "c": 9.274}, "sites": [["Na", "2a", 0, 0, 0], ["Ni", "2a", 0, 0, 0.3296], ["Ga", "2a", 0, 0, 0.6662], ["F", "4c", 0.1787, 0.1787, 0.5065], ["F", "4c", 0.2013, 0.2013, 0.8102], ["F", "4c", 0.2178, 0.2178, 0.1782]], "relaxed_in": "r²SCAN+U (U = 2.4 eV on Ni)", "starting_structure": "a calculated one from the Alexandria database"}, "ground_state": {"method": "r²SCAN+U", "program": "dft", "energy_above_hull_meV_per_atom": 14}, "notes_on_the_results": {"notes": ["By their coarse meshes of k-points, the list's energies can be several meV off.", "The lowest orders that were compared lie within 1 meV per magnetic atom of each other, so in this method the crystal would order only below about 10 K, if at all, unless other pairs of spins couple more strongly.", "Spins are opposed in half of the Ni–Ni pairs at 4.76 Å and in half at 5.73 Å. The spins form (100) layers 2.4 Å apart, two up and two down.", "This is the lowest state found from eight collinear starts. The list's distances and energies, per Ni, are from rougher runs with fewer k-points, on the structure relaxed from parallel spins. With the full k-points, and relaxed only where that promised a gain, this state lies 0.6 meV per Ni below parallel spins. Relaxing this order promised next to no gain, so its structure is the one to which the parallel start relaxed. The list leaves out further states, from +0.2 up."]}}